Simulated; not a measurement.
{"property": "adsorption energy", "adsorbate": "SiHCl3", "adsorbate_name": "trichlorosilane", "adsorbate_formula": "HCl3Si", "surface": "a free monolayer of WS₂", "series": ["Adsorption of the chlorosilanes on a free monolayer of WS₂, changing the number of Cl", "Adsorption of SiHCl3 on layered materials, changing the material"], "definition": "The energy of the slab with one adsorbate, less those of the relaxed clean slab and the free adsorbate, so that a negative one means binding. It has no zero-point, thermal or spin–orbit term.", "method": "Plane-wave PAW DFT, with a dipole correction and Gaussian smearing of 0.01 eV, extrapolated to none. r²SCAN+rVV10 relaxed the slabs at a cutoff of 570 eV with a shifted 2×2 mesh. rev-vdW-DF2, RPBE-D3, HSE06-D3 and ωB97M-V are self-consistent single points on those structures, at 510 eV (570 for ωB97M-V). D3 is the dftd3 library's, with zero damping for RPBE and Becke–Johnson damping for HSE06. The free adsorbate is in a box, at Γ. The DFT code's cutoffs are the middle of a smooth edge, and its single points have its search for lower electronic states. The slab's runs have no spin, and that with the adsorbate was tested for a magnetic state.", "slab": "The sheet has the bulk crystal's lattice, and one atom is held so that it can't drift. Its cell has 32 S and 16 W, and one adsorbate on one side, which is 0.72 per nm².", "search": "The learned potential PET-MAD with D3 and another learned potential proposed poses from 208 starts and 48 further moves. DFT took a few steps in 10 trials, and went on to relax 4. The search was for the whole molecule, and didn't look for its reactions, whose products may lie much lower. Starts were put in contact, so a barrier may lie between the gas and a structure here.", "known_errors": "Against 9 measured energies of hydrocarbons, N₂ and CO on graphite or graphene, r²SCAN+rVV10 passed our check. It missed them by 0.01 eV on average (3% of their mean), and changes between like cases by 0.02 eV (7%). The other methods' errors in the energies were 6% in rev-vdW-DF2 and 6% in RPBE-D3. None of those adsorbates had Cl or Si, so this case counts as unchecked. In 76 adsorptions of molecules on silicon and, less often, its oxide and nitride, mostly weak ones, the mean differences from our values corrected to CCSD(T) were 8% (0.05 eV) for r²SCAN+rVV10, 10% for rev-vdW-DF2, 12% for ωB97M-V, 15% for RPBE-D3 and 17% for HSE06-D3. In 70 random cases, two searches that were at least as thorough as this one differed by over 0.05 eV in five (by up to 1.2 eV, or about 50%), and in a sixth only one of them found a minimum with the molecule whole. So a lower structure is missed in a few per cent or more. In 25 cases, 1.3 to 2 times the area moved the energy by 0.02 eV on average (1%), and 0.19 at most. In 27 cases on nine crystalline faces, a slab half as thick again moved it by 0.01 eV on average (1%) and 0.08 at most, but on rutile TiO₂(110) the thickness moved it by up to 0.3 eV (12%).", "adsorption_energy_eV": {"r²SCAN+rVV10": -0.36, "rev-vdW-DF2": -0.36, "RPBE-D3": -0.42, "HSE06-D3": -0.62, "ωB97M-V": -0.46}, "agreement": "The 5 functionals agree on the sign. They span 0.26 eV, or 72% of r²SCAN+rVV10's value.", "in_r²SCAN+rVV10": {"geometry": {"about": "A bond here is a distance within 0.4 Å of the sum of two covalent radii, or 0.3 Å with H.", "binding": "No atom of it is within bonding distance of the surface, and it has no ordinary hydrogen bond.", "pair_that_comes_nearest_to_a_bond_ang": {"adsorbate Cl to surface S": 3.72}, "height_of_its_lowest_Cl_over_the_outermost_S_ang": 3.29, "its_most_changed_bonds_free_and_adsorbed_ang": {"Si–Cl": [[2.03, 2.031], [2.03, 2.031], [2.03, 2.031]], "Si–H": [[1.466, 1.466]]}, "largest_move_in_the_slab_but_for_H_ang": {"S": 0.0}, "shortest_distance_to_its_periodic_images_ang": 9.36}, "parts_of_the_energy_eV": {"straining_the_slab": 0.0, "straining_the_adsorbate": 0.0, "joining_the_two_in_those_shapes": -0.36}, "rVV10's_term_within_the_whole_eV": -0.29, "bader_charges_e": {"net_on_the_adsorbate's_atoms": 0.0}, "dipole_of_the_free_adsorbate_debye": 0.76, "shift_of_the_vacuum_level_on_adsorption_eV": -0.24, "vibrations": {"about": "Harmonic and unscaled. The slab is fixed. Modes against the surface are rough, and those under 100 cm⁻¹ aren't listed.", "free_per_cm": [2303, 805, 803, 595, 593, 489, 250, 173, 173], "adsorbed_per_cm": [2302, 799, 799, 588, 588, 488, 248, 173, 172], "change_of_zero_point_energy_on_adsorption_eV": 0.01}, "structure": {"about": "In Å, from the slab's nearest atom, with z along the outward normal.", "cell_ang": [[12.682, 0.0, 0.0], [-6.341, 10.983, 0.0], [0.0, 0.0, 24.0]], "adsorbate": ["Si 3.16 1.82 3.97", "H 3.16 1.82 5.43", "Cl 4.82 0.87 3.30", "Cl 3.16 3.74 3.30", "Cl 1.50 0.87 3.29"], "nearest_atoms_of_the_slab": ["S 0.00 0.00 0.00", "S 6.34 0.00 0.00", "S 3.17 5.49 0.00", "S 3.17 0.00 0.00", "S 1.59 2.75 0.00", "S 4.76 2.75 0.00", "W 1.59 0.92 -1.56", "W 3.17 3.66 -1.56", "W 4.76 0.92 -1.56", "S -1.58 2.75 0.00"]}}, "orbital_levels_from_the_vacuum_eV": {"about": "A thin slab's edges differ from a thick crystal's, and may be those of either face. An empty level within 1.2 eV of the vacuum is left out.", "r²SCAN+rVV10": {"clean_slab_over_the_whole_zone": {"highest_filled": -5.95, "lowest_empty": -3.98}, "free_adsorbate": {"highest_filled": -8.33}, "clean_slab_on_the_mesh": {"highest_filled": -6.01, "lowest_empty": -3.9}, "with_the_adsorbate_on_the_mesh": {"highest_filled": -5.76, "lowest_empty": -3.66, "shares_of_those_on_the_adsorbate": [0.01, 0.0]}}, "HSE06": {"clean_slab_over_the_whole_zone": {"highest_filled": -6.12, "lowest_empty": -3.79}, "free_adsorbate": {"highest_filled": -9.01}, "clean_slab_on_the_mesh": {"highest_filled": -6.19, "lowest_empty": -3.69}, "with_the_adsorbate_on_the_mesh": {"highest_filled": -5.96, "lowest_empty": -3.46, "shares_of_those_on_the_adsorbate": [0.0, 0.0]}}}, "runs_below": "They are those on the slab with its adsorbate, and any that ran out of memory. The references' had like inputs, and are left out with their warnings. The first steps were stopped after six on purpose, which the DFT code can call a failure.", "run_times": ["relaxations with a learned potential, and not DFT (53 atoms): 17 s on one shared H100.", "search for poses with the learned potential PET-MAD-S 1.6.0 and D3 (53 atoms): 460 s on 16 vCPUs (Intel Xeon).", "r²SCAN+rVV10 first steps from several poses in the DFT code, 3 runs (53 atoms): 199 to 1,056 s each on 8 vCPUs (AMD EPYC, Intel Xeon).", "r²SCAN+rVV10 relaxation, 2 runs (53 atoms): 67 to 142 s each on 8 vCPUs (Intel Xeon).", "r²SCAN+rVV10 forces at displaced structures, for vibrations, in the DFT code (53 atoms): 4,147 s on 8 vCPUs (Intel Xeon).", "r²SCAN+rVV10 single point, 2 runs (53 atoms): 356 to 372 s each on 8 vCPUs (AMD EPYC, Intel Xeon).", "rev-vdW-DF2 and RPBE single points (53 atoms): 54 s on 8 vCPUs (AMD EPYC).", "HSE06 single point (53 atoms): 759 s on 8 vCPUs (Intel Xeon).", "run in the DFT code that needed more memory: 1,342 s on 8 vCPUs (Intel Xeon).", "ωB97M-V single point (53 atoms): 1,420 s on 16 vCPUs (AMD EPYC)."]}